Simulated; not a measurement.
{"formula": "In2SnO5", "space_group": "Cmcm", "property": "point defect", "of": {"defect": "Fe on Sn's site"}, "method": {"name": "HSE06 supercell at one k-point, with the atoms held where r²SCAN left them after a search in PBEsol, and corrected for its size", "program": "VASP 6.6.1, with our DFT code for the band gap and the permittivities, and pydefect 0.10.1 for the correction", "known_error": "Twelve levels of V to Ni in five semiconductors, none an oxide or halide, lay 0.2 eV too near the valence band on average and up to 0.75."}, "notes": ["Charges from +4 to −4 were calculated, in a supercell of 80 atoms whose images lie 10.5 Å apart. There, at one mean-value k-point, away from Γ, VASP relaxed 46 defect structures with PBEsol, and then, with r²SCAN, the best at each charge that the defect held. A relaxation stops, often at its first step in the second functional, once it is predicted to gain under 4 meV more in the first or 8 meV in the second, and that gain is counted. One that runs out of steps may have up to 50 meV left. The size correction (after Kumagai and Oba) uses a static permittivity of 8.4 to 12.8 by axis.", "Only the nearest neighbours are listed, so longer bonds may be left out.", "The remaining notes are on the crystal's structure and ground state.", "The gap of an oxide of Zn, Cd, In or tetravalent Sn in r²SCAN is often half the real one."], "caution": "Some of these results are doubtful; see the notes after them.", "values": {"host_band_gap_eV": 2.92, "stable_charges": [1, 0, -1], "further_charges_may_be_stable": true, "transition_levels": [{"charges": "+1/0", "above_valence_band_eV": 0.48, "below_conduction_band_eV": 2.44}, {"charges": "0/-1", "above_valence_band_eV": 1.49, "below_conduction_band_eV": 1.43}]}, "structure": {"cell": {"a": 4.019, "b": 10.726, "c": 10.5}, "sites": [["Sn", "4c", 0, 0.182, 0.25], ["In", "8f", 0, 0.1379, 0.5668], ["O", "4c", 0, 0.7451, 0.25], ["O", "8f", 0, 0.0503, 0.1158], ["O", "8f", 0, 0.2995, 0.0866]], "relaxed_in": "r²SCAN", "starting_structure": "a guess, made by putting other elements into a known structure and scaling its cell"}, "ground_state": {"method": "r²SCAN", "program": "our DFT code", "energy_above_hull_meV_per_atom": 58, "magnetic_order": "none"}, "notes_on_the_results": {"notes": ["VASP then ran HSE06 on nine of the defect's structures and on the perfect cell, with the atoms held. Those are the states that were stable in r²SCAN or might become so, with any other spin that lay lowest in PBEsol but that neither of the two could hold, and the hybrid hasn't tested any other charge. The valence-band top is the perfect cell's highest level, moved by r²SCAN's step from its k-point to the true top, and the gap of 2.9 eV is HSE06's by our DFT code. These values leave out spin–orbit coupling, which hardly changes the ground state's gap.", "As the Fermi level rises through the gap, the defect's charge goes from +1 to 0, then −1. (+1/0) lies 0.48 eV above the valence-band top and 2.44 eV below the conduction-band bottom. (0/−1) lies 1.49 eV above the valence-band top and 1.43 eV below the conduction-band bottom.", "Counting from the valence-band top, the study from r²SCAN's energies, in the same gap, has (+1/0) at 1.16 eV; (0/−1) at 2.16 eV.", "At a charge of −1, with five unpaired electrons and 87% of the atoms' spin on one Fe, it has 6 O at 1.91 to 2.17 Å, where Sn had 6 O at 1.99 to 2.13 Å. At a charge of 0, with four unpaired electrons and 89% of the atoms' spin on one Fe, it has 6 O at 1.80 to 2.15 Å, where Sn had 6 O at 1.99 to 2.13 Å. At a charge of +1, with three unpaired electrons and 83% of the atoms' spin on one Fe, it has 6 O at 1.80 to 1.98 Å, where Sn had 6 O at 1.99 to 2.13 Å.", "In HSE06 some of the charge is in a band at a charge of +2, −2 and −4, so those are left out.", "At a charge of +4 and +3 the run of a structure that isn't among the stable ones in r²SCAN didn't finish soundly, and is left out.", "At a charge of +3, HSE06 leaves a force of 1.5 eV/Å, net of any in the perfect cell, on an atom of a localised state that misses being stable by 0.25 eV, so that state might gain up to some tenths of an eV by relaxing.", "Where Fe has a partly filled d or f shell, its levels are less sure, since its structures and spins come from semilocal functionals, and a hybrid too can misplace such a shell. At a charge of +3 a state with five unpaired electrons lay lowest in PBEsol, but had some of its charge in a band. So the one that was kept, with one unpaired electron, may be an excited state, and that charge more stable than it seems.", "HSE06 often makes so wide a gap too narrow, by a few tenths of an eV or, in the widest, by over 2 eV, so levels may lie further from one edge or both than is given, and one just inside the true gap may be missed."]}, "run_times": {"this_property": ["Our DFT code, r²SCAN single point (16 atoms, 48 k-points): 8 s on 4 vCPUs (AMD EPYC).", "Our DFT code, HSE06 single point with band energies (16 atoms, 81 k-points, bands at 3 k-points): 2.0 min on 16 vCPUs (AMD EPYC).", "Our DFT code, r²SCAN single point with band energies (16 atoms, 96 k-points, bands at 4 k-points): 9 s on 4 vCPUs (AMD EPYC).", "Our DFT code, r²SCAN DFPT Γ-point phonons, permittivity and Born charges with their ground state (16 atoms, 80 k-points, further k-points of its own for the field's response): 72 s on 16 vCPUs (AMD EPYC).", "pydefect, finite-size charge corrections, 59 runs: 2 to 3 s each on 4 vCPUs (AMD EPYC), summing to 2.3 min.", "Its runs, timed or not, include those on the perfect crystal, and the semilocal search for the defect's structures."]}}